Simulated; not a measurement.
{"formula": "ZnSeO3·H2O", "space_group": "P2_1/c", "property": "electronic permittivity and Born charges", "method": {"name": "HSE06 perturbation theory, with the ions held, on the structure from r²SCAN+rVV10", "program": "dft", "known_error": "In our tests of HSE06 on 19 crystals without moments, the electronic permittivity was typically 2% from the measured one, and at worst 35% too low, but no tested crystal was molecular or hydrogen-bonded."}, "notes": ["The indices and the reflectance, at normal incidence, hold well below the gap and above the vibrations, and the polarisability is by Clausius and Mossotti's relation. A single permittivity is a mean over directions, and the single index and the reflectance follow from the mean electronic permittivity. The principal indices are listed lowest first, and the birefringence is their spread.", "Tensors have x along a and y in the plane of a and b, and a Born tensor is that of the atom at its site's listed position, with a row for each direction of the field. An element's sites are numbered in the structure's order.", "The structure's stability wasn't tested in HSE06.", "The remaining notes are on the crystal's structure and ground state.", "The gap in r²SCAN+rVV10 is typically 20 to 30% too narrow, by our tests."], "values": {"electronic_permittivity": 3.03, "refractive_index": 1.74, "principal_refractive_indices": [1.666, 1.749, 1.807], "birefringence": 0.14, "reflectance_below_the_gap": 0.073, "electronic_polarisability_Å3_per_formula_unit": 8.29, "electronic_permittivity_tensor": [[3.23, 0, -0.08], [0, 2.78, 0], [-0.08, 0, 3.1]], "born_charges_e": [{"site": "Zn", "mean": 2.32, "tensor": [[2.42, -0.18, 0.02], [0.11, 2.1, -0.02], [0.02, 0.04, 2.43]]}, {"site": "H1", "mean": 0.58, "tensor": [[0.47, -0.06, -0.16], [-0.03, 0.37, -0.07], [0, -0.04, 0.92]]}, {"site": "H2", "mean": 0.66, "tensor": [[0.82, -0.19, -0.32], [-0.08, 0.44, 0.04], [-0.41, 0.09, 0.71]]}, {"site": "Se", "mean": 2.62, "tensor": [[3.08, 0.44, -0.05], [0.47, 2.05, 0.05], [-0.07, 0.04, 2.71]]}, {"site": "O1", "mean": -1.63, "tensor": [[-2.59, 0.85, 0.08], [0.01, -1.19, -0.02], [0.11, -0.08, -1.1]]}, {"site": "O2", "mean": -1.66, "tensor": [[-1.53, 0.52, -0.22], [0.18, -1.34, 0.36], [-0.16, 0.9, -2.1]]}, {"site": "O3", "mean": -1.71, "tensor": [[-1.59, -0.38, 0.39], [-0.04, -1.3, 0.3], [0.27, 0.85, -2.24]]}, {"site": "O4", "mean": -1.18, "tensor": [[-1.07, 0.08, 0.27], [0.2, -1.13, -0.06], [0.23, -0.06, -1.34]]}]}, "structure": {"cell": {"a": 4.746, "b": 12.821, "c": 7.254, "beta": 128.81}, "sites": [["Zn", "4e", 0.197, 0.2318, 0.3811], ["H", "4e", 0.2701, 0.6088, 0.9535], ["H", "4e", 0.442, 0.627, 0.2183], ["Se", "4e", 0.3792, 0.598, 0.614], ["O", "4e", 0.0435, 0.6286, 0.6215], ["O", "4e", 0.2663, 0.1764, 0.6677], ["O", "4e", 0.2932, 0.6718, 0.3833], ["O", "4e", 0.4993, 0.1101, 0.3863]], "relaxed_in": "r²SCAN+rVV10", "starting_structure": "a calculated one from the Materials Project"}, "ground_state": {"method": "r²SCAN+rVV10", "program": "dft", "energy_above_hull_meV_per_atom": 4, "magnetic_order": "none"}, "notes_on_the_results": {"notes": ["Light that passes straight through the layers has indices of 1.749 and 1.807, which differ by 0.058."]}, "run_times": {"this_property": ["HSE06 single point (32 atoms, 8 k-points): 8 s on 16 vCPUs (AMD EPYC).", "HSE06 DFPT permittivity and Born charges with their ground state (32 atoms, 8 k-points, further k-points of its own for the field's response): 2.2 min on 16 vCPUs (Intel Xeon).", "Together these used 38 vCPU-minutes."]}}